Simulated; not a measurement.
{"material": "Ni(001) on GeO₂(101) (rutile structure)", "family": "metal films on oxides and halides", "design": {"metal": "Ni(001)", "substrate": "r-GeO2(101)"}, "interface": "Ni(001) on GeO₂(101) (rutile structure)", "metal_structure": "fcc", "model": "A clean film on a clean face, at 0 K. It is strained to a common cell with at least six of its atoms to a layer, and never to a smaller one or a multiple of that, even where the two lattices match, so it usually meets the face at many different sites. The work of adhesion is the work to part them, or twice the metal's surface energy if that is less. The contact angle follows from it by the Young–Dupré equation.", "method": "r²SCAN+rVV10 with PAW at 450 eV, in the DFT code. The learned potential PET-MAD searched for the face's reconstruction and the film's placing, and DFT relaxed the lowest that it found, with the ceramic's lower half held and the film's outer layers rigid. There is no dipole correction. Each material's crystal and surface energy, and an insulator's band edges, were calculated once beforehand, and aren't among this design's timed runs.", "check_against_measurements": {"summary": "The work of adhesion was compared with published wetting, mostly read at second hand (Harding 1970, Ogino 1973, Li 1992, Gladkikh 2015, and others). Nearly all is of liquid drops, whose works were divided by 0.78, the median ratio of the liquids' measured tensions to the calculated surface energies. On 46 pairs, changes were 0.73 J/m² off, against 0.84 for predicting none, but changes of substrate alone were no better than predicting none, and Fe, Co and Ni on silica came out about 1 J/m² too low. So the least change is supported only for a change of metal. A single contact angle, fitted to all pairs, does better, at 0.60. Pairs that reacted in the laboratory were left out, though some are allowed here, such as Ti on MgO. The angle was not scored, and the height and the barrier are unchecked. Three pairs that were found later, on Y₂O₃ and BaTiO₃, were missed by 0.4 to 0.6 J/m², and leave those figures nearly as they are. Only 16 of the listed crystals were compared, so the rest are unchecked, as are films of Sb, Bi and compounds.", "properties": {"work of adhesion": {"bar": "missed, with an error in a change of 0.73 J/m² where at most 0.45 was allowed, and 73% of signs right where 80% were needed", "least_change_taken_as_resolved": "0.8 J/m²"}}, "failed": {"a work of adhesion's change between two substrates": "an error in a change of 0.68 J/m², against a bar of 0.45 and 0.60 for predicting no change"}}, "warnings": ["A barrier below about 1 eV may be no barrier at all, since r²SCAN's Fermi level stops near its own conduction edge, which lies up to 0.8 eV below HSE06's.", "The pair was screened for reactions by a potential with no spin, which can miss this metal's."], "work_of_adhesion_J_per_m2": 2.21, "work_to_part_J_per_m2": 2.21, "work_to_part_before_sides_relax_J_per_m2": 4.07, "work_to_part_by_PET_MAD_J_per_m2": 1.67, "given_back_as_sides_relax_J_per_m2": {"film": 0.1, "ceramic": 1.76}, "contact_angle_degrees": 104, "metal_surface_energy_J_per_m2": 2.91, "ceramic_surface_energy_mean_of_both_faces_J_per_m2": 2.03, "first_layer_above_highest_ceramic_atom_angstrom": 1.32, "first_layer_to_nearest_ceramic_atom": {"Ni–O": {"least_angstrom": 1.89, "mean_angstrom": 2.21, "film_atoms": 12, "film_atoms_near_the_least": 8, "near_means_within_angstrom": 0.35}, "Ni–Ge": {"least_angstrom": 2.34, "mean_angstrom": 2.85, "film_atoms": 12, "film_atoms_near_the_least": 4, "near_means_within_angstrom": 0.35}}, "in_the_top_angstrom_of_a_cell_of_the_bare_face": "2 O and 2 Ge", "area_angstrom2": 69.3, "film_principal_strains": [0.0271, -0.0645], "angle_as_laid_between_film_shortest_in_plane_bond_and_face_shortest_repeat_degrees": 21.7, "k_mesh": [5, 2, 1], "electron_barrier_with_HSE06_edges_eV": 0.87, "ceramic_HSE06_gap_on_its_mesh_eV": 3.82, "barrier_range_over_the_middle_atoms_eV": 0.71, "barrier_definition": "The bulk's HSE06 conduction edge, lined up on the electrostatic potential at the slab's middle atoms, less the slab's r²SCAN+rVV10 Fermi level. The range is the span of those atoms' line-ups. That span is between single sites of a thin, relaxed slab, and isn't the mean's error. In 173 test designs the innermost atoms alone moved the mean by at most about 0.25 eV.", "bulk_HSE06_and_r2SCAN_edges_seconds_on_16_CPUs": 10, "structure_relaxed_by_PET_MAD": {"cell_angstrom": [[-5.251, 0.0, 0.0], [0.0, -13.193, 0.0], [0.0, 0.0, 26.857]], "elements": ["O", "O", "O", "O", "O", "O", "Ge", "Ge", "Ge", "Ge", "Ge", "Ge", "O", "O", "O", "O", "O", "O", "O", "O", "O", "O", "O", "O", "Ge", "Ge", "Ge", "Ge", "Ge", "Ge", "O", "O", "O", "O", "O", "O", "O", "O", "O", "O", "O", "O", "Ge", "Ge", "Ge", "Ge", "Ge", "Ge", "O", "O", "O", "O", "O", "O", "O", "O", "O", "O", "O", "O", "Ge", "Ge", "Ge", "Ge", "Ge", "Ge", "O", "O", "O", "O", "O", "O", "Ni", "Ni", "Ni", "Ni", "Ni", "Ni", "Ni", "Ni", "Ni", "Ni", "Ni", "Ni", "Ni", "Ni", "Ni", "Ni", "Ni", "Ni", "Ni", "Ni", "Ni", "Ni", "Ni", "Ni", "Ni", "Ni", "Ni", "Ni", "Ni", "Ni", "Ni", "Ni", "Ni", "Ni", "Ni", "Ni", "Ni", "Ni", "Ni", "Ni", "Ni", "Ni", "Ni", "Ni", "Ni", "Ni", "Ni", "Ni"], "positions_angstrom": [[-4.482, -5.85, 5.5], [-4.482, -1.453, 5.5], [-4.482, -10.248, 5.5], [-1.856, -5.141, 5.5], [-1.856, -0.744, 5.5], [-1.856, -9.539, 5.5], [-0.709, -6.256, 6.359], [-0.709, -1.858, 6.359], [-0.709, -10.654, 6.359], [-3.334, -9.133, 6.359], [-3.334, -4.736, 6.359], [-3.334, -0.338, 6.359], [-1.984, -7.385, 7.022], [-1.984, -2.987, 7.022], [-1.984, -11.782, 7.022], [-4.609, -8.004, 7.022], [-4.609, -3.606, 7.022], [-4.609, -12.402, 7.022], [-0.589, -5.695, 8.082], [-0.589, -1.297, 8.082], [-0.589, -10.092, 8.082], [-3.214, -5.298, 8.081], [-3.214, -0.901, 8.081], [-3.214, -9.696, 8.081], [-2.072, -6.653, 8.756], [-2.072, -2.256, 8.756], [-2.072, -11.051, 8.756], [-4.697, -8.738, 8.756], [-4.697, -4.34, 8.756], [-4.697, -13.136, 8.756], [-3.576, -7.451, 9.501], [-3.576, -3.053, 9.501], [-3.576, -11.848, 9.501], [-0.95, -7.941, 9.501], [-0.95, -3.543, 9.501], [-0.95, -12.338, 9.501], [-2.118, -5.777, 10.431], [-2.149, -1.342, 10.445], [-2.144, -10.166, 10.474], [-4.745, -5.247, 10.436], [-4.773, -0.818, 10.461], [-4.76, -9.631, 10.459], [-3.605, -6.62, 11.155], [-3.682, -2.149, 11.161], [-3.657, -11.017, 11.186], [-1.023, -8.832, 11.187], [-0.99, -4.384, 11.116], [-1.035, -0.004, 11.202], [-2.454, -7.932, 12.024], [-2.539, -3.529, 11.782], [-2.519, -12.367, 11.974], [-5.114, -7.467, 11.946], [-5.152, -3.047, 11.935], [-5.15, -11.839, 11.956], [-1.12, -5.206, 12.752], [-1.067, -0.888, 12.9], [-1.016, -9.649, 12.924], [-3.669, -5.755, 12.804], [-3.684, -1.435, 12.915], [-3.697, -10.132, 12.856], [-5.28, -6.449, 13.471], [-5.254, -2.25, 13.704], [-5.173, -10.993, 13.691], [-2.575, -8.964, 13.68], [-2.705, -4.301, 13.382], [-2.598, -13.289, 13.661], [-1.359, -6.573, 14.764], [-1.616, -3.202, 14.298], [-1.364, -11.965, 14.473], [-4.308, -7.403, 14.676], [-4.216, -3.878, 14.278], [-4.033, -12.344, 14.327], [-6.923, -10.904, 16.035], [-4.752, -9.897, 15.996], [-7.845, -8.813, 15.979], [-6.058, -13.143, 15.984], [-9.097, -12.029, 16.138], [-7.253, -16.305, 16.11], [-5.073, -15.229, 16.071], [-8.188, -14.193, 16.044], [-6.43, -18.529, 16.172], [-4.204, -17.446, 16.099], [-5.66, -20.896, 15.995], [-8.603, -19.706, 16.064], [-8.439, -10.376, 17.832], [-6.271, -9.294, 17.806], [-4.088, -8.203, 17.802], [-7.547, -12.57, 17.852], [-5.379, -11.468, 17.851], [-8.826, -15.841, 17.854], [-6.652, -14.738, 17.843], [-4.498, -13.66, 17.84], [-7.993, -18.064, 17.866], [-5.775, -16.958, 17.86], [-7.121, -20.294, 17.838], [-4.896, -19.177, 17.849], [-6.893, -10.922, 19.624], [-4.705, -9.822, 19.624], [-7.768, -8.723, 19.624], [-6.018, -13.12, 19.624], [-9.081, -12.021, 19.624], [-7.331, -16.419, 19.624], [-5.143, -15.319, 19.624], [-8.206, -14.22, 19.624], [-6.456, -18.618, 19.624], [-4.268, -17.518, 19.624], [-5.58, -20.816, 19.624], [-8.643, -19.717, 19.624], [-8.425, -10.372, 21.357], [-6.237, -9.273, 21.357], [-4.049, -8.173, 21.357], [-7.55, -12.571, 21.357], [-5.362, -11.471, 21.357], [-8.862, -15.869, 21.357], [-6.674, -14.77, 21.357], [-4.487, -13.67, 21.357], [-7.987, -18.068, 21.357], [-5.799, -16.968, 21.357], [-7.112, -20.267, 21.357], [-4.924, -19.167, 21.357]]}, "structure_relaxed_by_DFT": {"cell_angstrom": [[-5.251, 0.0, 0.0], [0.0, -13.193, 0.0], [0.0, 0.0, 26.857]], "elements": ["O", "O", "O", "O", "O", "O", "Ge", "Ge", "Ge", "Ge", "Ge", "Ge", "O", "O", "O", "O", "O", "O", "O", "O", "O", "O", "O", "O", "Ge", "Ge", "Ge", "Ge", "Ge", "Ge", "O", "O", "O", "O", "O", "O", "O", "O", "O", "O", "O", "O", "Ge", "Ge", "Ge", "Ge", "Ge", "Ge", "O", "O", "O", "O", "O", "O", "O", "O", "O", "O", "O", "O", "Ge", "Ge", "Ge", "Ge", "Ge", "Ge", "O", "O", "O", "O", "O", "O", "Ni", "Ni", "Ni", "Ni", "Ni", "Ni", "Ni", "Ni", "Ni", "Ni", "Ni", "Ni", "Ni", "Ni", "Ni", "Ni", "Ni", "Ni", "Ni", "Ni", "Ni", "Ni", "Ni", "Ni", "Ni", "Ni", "Ni", "Ni", "Ni", "Ni", "Ni", "Ni", "Ni", "Ni", "Ni", "Ni", "Ni", "Ni", "Ni", "Ni", "Ni", "Ni", "Ni", "Ni", "Ni", "Ni", "Ni", "Ni"], "positions_angstrom": [[-4.482, -5.85, 5.5], [-4.482, -1.453, 5.5], [-4.482, -10.248, 5.5], [-1.856, -5.141, 5.5], [-1.856, -0.744, 5.5], [-1.856, -9.539, 5.5], [-0.709, -6.256, 6.359], [-0.709, -1.858, 6.359], [-0.709, -10.654, 6.359], [-3.334, -9.133, 6.359], [-3.334, -4.736, 6.359], [-3.334, -0.338, 6.359], [-1.984, -7.385, 7.022], [-1.984, -2.987, 7.022], [-1.984, -11.782, 7.022], [-4.609, -8.004, 7.022], [-4.609, -3.606, 7.022], [-4.609, -12.402, 7.022], [-0.589, -5.695, 8.082], [-0.589, -1.297, 8.082], [-0.589, -10.092, 8.082], [-3.214, -5.298, 8.081], [-3.214, -0.901, 8.081], [-3.214, -9.696, 8.081], [-2.072, -6.653, 8.756], [-2.072, -2.256, 8.756], [-2.072, -11.051, 8.756], [-4.697, -8.738, 8.756], [-4.697, -4.34, 8.756], [-4.697, -13.136, 8.756], [-3.576, -7.451, 9.501], [-3.576, -3.053, 9.501], [-3.576, -11.848, 9.501], [-0.95, -7.941, 9.501], [-0.95, -3.543, 9.501], [-0.95, -12.338, 9.501], [-2.124, -5.769, 10.417], [-2.152, -1.336, 10.427], [-2.153, -10.157, 10.457], [-4.753, -5.252, 10.417], [-4.775, -0.824, 10.444], [-4.767, -9.637, 10.444], [-3.605, -6.616, 11.162], [-3.681, -2.146, 11.172], [-3.666, -11.013, 11.191], [-1.027, -8.838, 11.2], [-0.984, -4.376, 11.127], [-1.029, -0.003, 11.206], [-2.476, -7.929, 12.021], [-2.543, -3.523, 11.772], [-2.531, -12.357, 11.945], [-5.136, -7.466, 11.916], [-5.155, -3.046, 11.929], [-5.162, -11.84, 11.942], [-1.144, -5.216, 12.74], [-1.094, -0.894, 12.866], [-1.046, -9.655, 12.904], [-3.712, -5.729, 12.776], [-3.696, -1.422, 12.898], [-3.716, -10.133, 12.847], [-5.318, -6.466, 13.453], [-5.275, -2.23, 13.725], [-5.191, -10.996, 13.702], [-2.613, -8.953, 13.69], [-2.726, -4.298, 13.372], [-2.617, -13.262, 13.626], [-1.403, -6.598, 14.742], [-1.625, -3.217, 14.275], [-1.387, -11.985, 14.436], [-4.308, -7.442, 14.572], [-4.212, -3.863, 14.277], [-4.064, -12.373, 14.304], [-6.861, -10.928, 16.057], [-4.699, -9.89, 16.029], [-7.752, -8.848, 16.027], [-6.006, -13.206, 15.928], [-9.046, -12.024, 16.147], [-7.224, -16.362, 16.127], [-5.031, -15.282, 16.105], [-8.164, -14.218, 16.088], [-6.369, -18.546, 16.171], [-4.178, -17.512, 16.113], [-5.612, -20.915, 16.011], [-8.53, -19.737, 15.96], [-8.392, -10.4, 17.848], [-6.211, -9.294, 17.836], [-4.018, -8.208, 17.806], [-7.491, -12.595, 17.838], [-5.329, -11.475, 17.852], [-8.796, -15.862, 17.864], [-6.616, -14.758, 17.85], [-4.458, -13.666, 17.842], [-7.939, -18.077, 17.872], [-5.731, -16.973, 17.872], [-7.075, -20.294, 17.845], [-4.821, -19.188, 17.823], [-6.846, -10.931, 19.642], [-4.658, -9.831, 19.642], [-7.721, -8.732, 19.642], [-5.971, -13.13, 19.642], [-9.034, -12.03, 19.642], [-7.283, -16.428, 19.642], [-5.096, -15.328, 19.642], [-8.158, -14.229, 19.642], [-6.408, -18.627, 19.642], [-4.22, -17.527, 19.642], [-5.533, -20.825, 19.642], [-8.596, -19.726, 19.642], [-8.377, -10.381, 21.375], [-6.19, -9.282, 21.375], [-4.002, -8.182, 21.375], [-7.502, -12.58, 21.375], [-5.314, -11.48, 21.375], [-8.815, -15.878, 21.375], [-6.627, -14.779, 21.375], [-4.439, -13.679, 21.375], [-7.94, -18.077, 21.375], [-5.752, -16.978, 21.375], [-7.065, -20.276, 21.375], [-4.877, -19.176, 21.375]]}, "notes_on_the_results": {"warnings": ["The ceramic's top, from which the height is taken, is at its highest O, and 0.31 Å above the bare face's. Of the atoms in its outer 1 Å, 2 of 6 O have risen by 0.14 to 0.32 Å, 3 of 6 Ge have risen by 0.12 to 0.15 Å, 3 of 6 O have sunk by 0.12 to 0.15 Å and 2 of 6 Ge have sunk by 0.12 to 0.20 Å. The rest have kept their heights within 0.1 Å."]}, "run_times": ["search of a film's placings with PET-MAD (120 atoms): 141 s on 16 vCPUs (AMD EPYC).", "r²SCAN+rVV10 relaxation of a slab (120 atoms): 383 s on 60 vCPUs (Intel Xeon).", "r²SCAN+rVV10 relaxation of a slab, 5 runs (48 to 72 atoms): 29 to 820 s each on 16 vCPUs (AMD EPYC, Intel Xeon).", "r²SCAN+rVV10 levels of a slab (120 atoms): 112 s on 60 vCPUs (AMD EPYC)."]}